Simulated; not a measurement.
{"formula": "Na2TlSbBr6", "space_group": "R3", "property": "Bader charges", "method": {"name": "r²SCAN+rVV10, with Bader's analysis of the density", "program": "our DFT code", "known_error": "In our tests on over 100 crystals, our DFT code's and VASP's mean charges of an element differed by 0.01 e in the median, and by about 0.3 e at most, in perchlorates, where our DFT code's match a calculation with all the electrons."}, "notes": ["A Bader charge is not an oxidation state: in a salt it's usually smaller, and in an alloy it also counts how the atoms share the space.", "Our own script averages the atoms' charges, and gives any maximum of the density on a bond between two like atoms of a non-metal or metalloid to those atoms.", "The values leave out spin–orbit coupling.", "The remaining notes are on the crystal's structure and ground state.", "Without spin–orbit coupling, the gap in r²SCAN+rVV10 of a halide of Tl or Pb is typically about 10% too narrow.", "With spin–orbit coupling a gap in r²SCAN+rVV10 is usually too narrow, so it needn't be nearer the real one than the gap without."], "structure": {"cell": {"a": 7.452, "c": 20.242}, "sites": [["Na", "3a", 0, 0, 0], ["Na", "3a", 0, 0, 0.4799], ["Tl", "3a", 0, 0, 0.1918], ["Sb", "3a", 0, 0, 0.672], ["Br", "9b", 0.0012, 0.3439, 0.4134], ["Br", "9b", 0.0198, 0.6112, 0.2523]], "relaxed_in": "r²SCAN+rVV10", "starting_structure": "a calculated one from the Alexandria database"}, "values": {"mean_charges_e": {"Na": 0.87, "Tl": 0.7, "Sb": 1.44, "Br": -0.65}, "mean_basin_volumes_Å3": {"Na": 9.6, "Tl": 32.8, "Sb": 21.0, "Br": 41.1}}, "ground_state": {"method": "r²SCAN+rVV10", "program": "our DFT code", "energy_above_hull_meV_per_atom": 38, "magnetic_order": "none"}, "run_times": {"this_property": ["Our DFT code, r²SCAN+rVV10 single point with Bader charges (10 atoms, 5×5×5 k-mesh): 37 s on 4 vCPUs (AMD EPYC)."]}}